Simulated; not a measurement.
{"formula": "Cd4Te3S", "space_group": "Pmn2_1", "property": "point defect", "of": {"defect": "F on Te's site", "site": ["Te", "2a", 0, 0.1593, 0.6167]}, "method": {"name": "HSE06 supercell at one k-point, with the atoms held where r²SCAN+rVV10 left them after a search in PBEsol, and corrected for its size", "program": "VASP 6.6.1, with our DFT code for the band gap and the permittivities, and pydefect 0.10.1 for the correction"}, "notes": ["Charges from +1 to −1 were calculated, in a supercell of 48 atoms whose images lie 10.7 Å apart. There, at one mean-value k-point, away from Γ, VASP relaxed twelve defect structures with PBEsol, and then, with r²SCAN+rVV10, the best at each charge that the defect held. A relaxation stops, often at its first step in the second functional, once it is predicted to gain under 4 meV more in the first or 8 meV in the second, and that gain is counted. One that runs out of steps may have up to 50 meV left. The size correction (after Kumagai and Oba) uses a static permittivity of 9.9 to 10.5 by axis. Of two sites it is on the one that is lowest at a charge of +1, by 0.35 eV in PBEsol. Its other charges were started only there, and on another site its levels may differ.", "Only the nearest neighbours are listed, so longer bonds may be left out.", "The remaining notes are on the crystal's structure and ground state.", "The gap in r²SCAN+rVV10 is typically 20 to 30% too narrow, by our tests.", "With spin–orbit coupling a gap in r²SCAN+rVV10 is usually too narrow, so it needn't be nearer the real one than the gap without."], "caution": "The crystal's structure or ground state is in some doubt; see the notes after the results.", "structure": {"cell": {"a": 8.967, "b": 7.758, "c": 7.35}, "sites": [["Cd", "2a", 0, 0.1373, 0], ["Cd", "2a", 0, 0.8262, 0.4629], ["Cd", "4b", 0.2339, 0.6756, 0.0019], ["Te", "2a", 0, 0.1593, 0.6167], ["Te", "4b", 0.248, 0.3298, 0.1184], ["S", "2a", 0, 0.8284, 0.1166]], "relaxed_in": "r²SCAN+rVV10", "starting_structure": "a calculated one from the Alexandria database"}, "values": {"host_band_gap_eV": 1.64, "stable_charges": [1, -1], "transition_levels": [{"charges": "+1/-1", "above_valence_band_eV": 1.46, "below_conduction_band_eV": 0.18}]}, "ground_state": {"method": "r²SCAN+rVV10", "program": "our DFT code", "energy_above_hull_meV_per_atom": 14, "magnetic_order": "none"}, "notes_on_the_results": {"notes": ["VASP then ran HSE06 on four of the defect's structures and on the perfect cell, with the atoms held. Those are the states that were stable in r²SCAN or might become so, and the hybrid hasn't tested any other charge. The valence-band top is the perfect cell's highest level, moved by r²SCAN's step from its k-point to the true top, and the gap of 1.6 eV is HSE06's by our DFT code. These values leave out spin–orbit coupling, which narrows the ground state's gap by 0.19 eV.", "As the Fermi level rises through the gap, the defect's charge goes from +1 to −1. (+1/−1) lies 1.46 eV above the valence-band top and 0.18 eV below the conduction-band bottom. It takes more than one electron at once (negative U), and there the charge 0 lies 0.17 eV higher by a hydrogen-like estimate.", "Counting from the valence-band top, the study from r²SCAN+rVV10's energies, in the same gap, has (+1/−1) at 1.22 eV.", "At a charge of +1, it has 2 Cd at 2.21 to 2.25 Å, where Te had 4 Cd at 2.83 Å (of which 2 Cd are now 3.47 to 3.85 Å away), and lies 0.6 Å off the site. At a charge of −1, it has 3 Cd at 2.25 to 2.69 Å, where Te had 4 Cd at 2.83 Å (of which 1 Cd is now 3.46 Å away), and lies 1.3 Å off the site, and 2 Cd atoms have moved 0.9 to 1.0 Å towards the defect's site.", "The remaining notes are on the crystal's structure and ground state.", "The ground state's band edges weren't searched for again with spin–orbit coupling, so its gap with that may be too wide."], "on_the_method": {"known_error": "Twenty donors' levels were 0.13 eV from measured ones on average, but the eight deeper than 0.1 eV were 0.3 off and the worst 1.2."}}, "run_times": {"this_property": ["Our DFT code, r²SCAN single point, 2 runs (16 atoms): 22 s (3×3×3 k-mesh) and 55 s (96 k-points) on 4 vCPUs (AMD EPYC).", "Our DFT code, r²SCAN single point with band energies (16 atoms, 3×3×3 k-mesh, bands at 57 k-points): 32 s on 16 vCPUs (AMD EPYC).", "Our DFT code, r²SCAN single point with band energies (16 atoms, 3×3×3 k-mesh, bands at 4 k-points): 27 s on 4 vCPUs (AMD EPYC).", "Our DFT code, HSE06 single point (16 atoms, 36 k-points): 2.6 min on 32 vCPUs (AMD EPYC).", "Our DFT code, r²SCAN single point with band energies (16 atoms, 54 k-points, bands at 4 k-points): 31 s on 4 vCPUs (AMD EPYC).", "Our DFT code, r²SCAN DFPT Γ-point phonons, permittivity and Born charges with their ground state (16 atoms, 54 k-points, 250-point k-mesh for the density and further k-points of its own for the field's response): 7.2 min on 16 vCPUs (AMD EPYC).", "pydefect, finite-size charge corrections, 19 runs: 2 to 3 s each on 4 vCPUs, summing to 39 s.", "Its runs, timed or not, include those on the perfect crystal, and the semilocal search for the defect's structures."]}}